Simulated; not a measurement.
{"formula": "La2AgGa2", "space_group": "C2/m", "property": "optical response and colour of a metal", "method": {"name": "r²SCAN", "program": "dft", "known_error": "In our tests on 21 metals, its reflectance near 633 nm missed the measured one by 4 percentage points in the median, but by 19 to 28 in copper, TiN and AuAl₂, and in an earlier test by 38 in VN."}, "notes": ["The spectrum is that of independent particles, without local fields or spin–orbit coupling. The free electrons' damping isn't calculated, but taken as 0.1 eV. The transitions between bands are smeared by 0.1 eV, and their lifetimes, which would smooth peaks and dips, are left out.", "A reflectance is a flat surface's at normal incidence, and the colour is that of its mirror reflection in daylight. They and ε are means over polarisations. The film is free-standing and has that mean ε, and the sunlight is AM1.5G. The sphere is far smaller than the wavelength, and a value for a range is a mean over photon energy.", "r²SCAN puts the filled d bands of Ag too high, so any transitions from them begin too low, in a true metal by some tenths of an eV. r²SCAN misplaces the f levels of La, so the transitions from or to them are unreliable.", "The lowest plasmon is taken as the first energy at which ε₁ rises through zero with an ε₂ under 2, or under 5 if that zero is sharp. The strongest peak of energy loss can lie far higher. Over 8 eV ε₁ often grazes zero, so the plasmon can be many eV wide, and another zero could have counted. Its energy hasn't been tested against measurement."], "structure": {"cell": {"a": 10.99, "b": 4.675, "c": 11.342, "beta": 118.71}, "sites": [["La", "4i", 0.0811, 0, 0.39], ["La", "4i", 0.3039, 0, 0.8331], ["Ag", "4i", 0.3893, 0, 0.1553], ["Ga", "4i", 0.0699, 0, 0.9386], ["Ga", "4i", 0.3749, 0, 0.3942]], "relaxed_in": "r²SCAN", "starting_structure": "a calculated one from the Alexandria database"}, "values": {"unscreened_plasma_energy_of_free_electrons_eV": 2.27, "least_unscreened_plasma_energy_over_polarisations_eV": 1.88, "polarisation_of_plasmon_and_onset": "in the direction in which the crystal conducts best", "lowest_plasmon_eV": 12.16, "interband_onset_eV": null, "reflectance_percent": {"450 nm": 52, "550 nm": 54, "633 nm": 54, "650 nm": 54}, "permittivity_at_633_nm": {"ε1": -0.87, "ε2": 19}, "interband_ε2": {"0.5 eV": 55, "0.75 eV": 43, "1 eV": 34, "1.25 eV": 27, "1.5 eV": 23, "2 eV": 19, "3 eV": 8.7, "5 eV": 8.1}, "plasmonic_quality_−ε1/ε2_at_633_nm": 0.05, "colour_CIELAB": {"L*": 78, "a*": -1, "b*": 2, "C*": 2}, "sunlight_absorbed_by_an_opaque_piece_percent": 44, "daylight_through_a_10_nm_film_percent": 26, "width_of_hyperbolic_range_eV": 0.0, "absorption_of_a_small_sphere_in_water_um2_per_um3": {"400 to 700 nm": 20, "700 to 1350 nm": 5.8}, "mean_interband_ε2_from_800_to_2500_nm": 35}, "ground_state": {"method": "r²SCAN", "program": "dft", "energy_above_hull_meV_per_atom": 30, "magnetic_order": "none"}, "notes_on_the_results": {"notes": ["The free electrons' plasma energy is 2.27 eV (2.5 at 23° from a, 2.4 along b and 1.9 at 52° from c). The plasmon is given for light polarised in the direction in which the crystal conducts best. That polarisation's ε₁ first rises through zero at 0.40 eV, but with an ε₂ of 90 that is too damped to count as a plasmon. The lowest zero that is sharp, or has little loss, is the plasmon at 12.16 eV.", "Up to 8 eV, the mean ε₂ of the transitions between bands has a local peak of 10 at 4.5 eV. For light polarised in the direction in which the crystal conducts best, the ε₂ of the transitions between bands is already over 1 at 0.3 eV, the lowest energy that is looked at, so no onset is given. A clear window, in which it stays under 1 just above the plasmon, is looked for only where the plasmon lies under 5 eV.", "At 633 nm, by axis, ε is −4.5 + 22i at 11° from a, 0.28 + 19i at 40° from c and 1.6 + 17i along b. Depending on the polarisation, the reflectance runs from 49 to 59%, a contrast of 10 points.", "The absorption of a small sphere of it in water has no strong, clear peak between 0.5 and 5 eV, but rises to 63 μm² per μm³ by 5 eV. The sphere's plasmon needs ε₁ near −3.5 and a small ε₂.", "From 0.3 eV, the lowest energy that is looked at, to 2.14 eV, ε₁ is negative for one polarisation and positive for another, and that is the widest of several such stretches. But to count as hyperbolic it has to be larger in size than ε₂ in both, and no such range is 0.05 eV wide. Within that stretch it comes nearest at 0.51 eV, where ε is −17 + 50i along b and 16 + 48i at 59° from a."]}, "run_times": {"this_property": ["r²SCAN single point with independent-particle optics (10 atoms, 288 k-points, 144-point k-mesh for the optics, 187 bands, k·p interpolation between the k-points): 67 s on 16 vCPUs (AMD EPYC)."]}}